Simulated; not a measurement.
{"what": "the Y 3d, O 1s and Mo 3d XPS lines at a defect", "defect": "Y in place of Hf", "place": "3.0 Å from the electrode's outer plane at interface 1, in the monoclinic HfO₂", "stack": "monoclinic HfO₂(010) between Mo(110) electrodes with 5.6 more O per nm²", "series": ["XPS lines: Impurities in place of the oxide's cation at interface 1, in a stack of monoclinic HfO₂(010) between Mo(110) electrodes with 5.6 more O per nm², by the element", "XPS lines: Y in place of the oxide's cation at the interface, for monoclinic HfO₂ between electrodes, by the electrode"], "model": "The clean cell has 255 atoms and an area of 107 Å², with sides of 10.6 and 10.2 Å. It repeats the electrode and the oxide with no vacuum, so it's a shorted capacitor with two interfaces, whose outer planes of metal are 21.5 Å apart. The electrode is 5 atomic planes of bcc Mo(110). It's strained by +2.5% and −1.0% in the plane, to fit the oxide, which has r²SCAN's lattice. The oxide has 6 O atoms beyond its formula for each interface. From interface 1 to 2, its planes of 8 cations have 14, 16, 16, 16, 16, 16, 16 and 14 O atoms before, between and after them. The learned potential PET-MAD annealed its faces from 2200 K, with springs that kept the electrode whole and the layers from mixing. r²SCAN took the lowest of 3 such stacks, tried 14 local disturbances on it (none of the last round lowered it by over 0.06 eV), and relaxed its atoms and period. It is one model, and a real interface has many structures.", "method": "XPS binding energies by ΔSCF in VASP 6.6.1, with plane waves to 420 eV and PAW potentials, in the meta-GGA r²SCAN, the meta-GGA LAK and the GGA PBEsol, each self-consistent. A binding energy is the total energy with one core electron taken from one atom, less the ground state's, with the atoms held. The valence electrons relax about the hole. The hole is spherical and has no spin, and the other core electrons are frozen, so there are no multiplets, spin–orbit splittings, satellites or widths. The structures were relaxed beforehand in our DFT code's r²SCAN. The runs have the one k-point (¼, ¼, 0), 0.2 eV of Gaussian smearing and no spin. The electron goes to the Fermi level, so the cell stays neutral. The hole's periodic images are removed by this study's own model of a Gaussian charge between grounded plates, with the oxide's calculated optical permittivity. The metal's electrons screen the hole, partly on its own atom, whose gain is counted in the bands within about 1 eV of the Fermi level. Holes are made only in the metal and within about 5.5 Å of it, since in so small a cell a further one and its images can pull the oxide's conduction band down to the Fermi level. The defect has the lowest form that a search found near its site, from starts that were built by rule or proposed by learned potentials. It's named as it was built, and its bonds show what it became. Only a few of the added and near atoms have a hole. Most near ones were picked for a bond to an added atom or for the largest change of their potential in our DFT code, so they aren't typical. The Fermi level sets its charge. Its own images are removed by that model too, with the static permittivity and a charge that is fitted to the far atoms' levels. The PAW files are Hf_sv_GW, Mo_sv, O and Y_sv. Where mixing didn't settle, a run went on by direct minimisation, and any error from FEXCP is that first try's.", "known_errors": "Against measurements, this study's HSE06 values (r²SCAN's at metals) were off on average by 0.32 eV (28.4%) in 55 shifts of atoms at interfaces or defects (with the right sign in 50 of the 51 of 0.3 eV or more), 0.33 eV (12.1%) in 16 shifts between layers (with the right sign in 16 of the 16 of 0.3 eV or more) and 0.42 eV (42% of a typical shift of 1 eV) in 38 lines counted from another element's or from a metal's Fermi level. Our marks are 25% with nine right signs in ten for each of the first two groups, and 0.5 eV for the third. By those, the first misses. Without GeO₂'s values, whose miss led us to change Ge's PAW file, the first group was 0.29 eV (26.6%) off, and the first misses. 49 more measured values have no calculated one. A measured peak's assignment to a bonding is itself often inferred, and some were measured on another shell, as Ga's and Ge's 3d. Of the shifts in the first two groups, O's 12 were 0.50 eV (32.1%) off. As a test of the frozen core, HSE06's shifts between gas molecules were set against all-electron ΔSCF in PySCF: Y 3d was, in one shift, 0.09 eV (8%) too large; O 1s was, on average over 15 shifts, 0.02 eV (1%) off; Mo 3d was, in one shift, 0.33 eV (7%) too large. The oxide's binding energies include this model's interface dipole, and are probably too high: against 18 measurements, such stacks' barriers for electrons in our DFT code's HSE06 were 0.8 eV off on average (25%) with oxidised interfaces and 1.3 eV (42%) with stoichiometric ones, mostly too low. In r²SCAN, in two stacks on Ru, a 4 × 4 mesh of k-points lowered the metal's line by 0.12 to 0.13 eV, which can be most of a metal atom's shift, and six of the oxide's by up to 0.06 eV (6% of a shift of 1 eV). In four stacks, twice the area moved eight of the oxide's lines by −0.07 to +0.12 eV. It raised most those whose hole draws part of an electron into the oxide, as happens where the barrier is low. ", "notes": ["With the defect, O79 lies 1.7 Å from its own site in the clean stack."], "conventions": "A shift is positive where the binding energy is higher, and counts from a layer's mean line in the clean stack: O 1s from that of the monoclinic HfO₂(010) and Mo 3d from that of the electrode. A mean line is that of the layer's regular inner atoms, with their mean initial state and the mean screening of up to three of them. In the oxide they are those 3 to 5.5 Å from the metal, which screens them more than it would a thick film, and so unevenly that this zero is uncertain by a few tenths of an eV. A shift's initial-state part is that of the core's Kohn–Sham level in the ground state, and its final-state part is the rest, which comes from how the hole is screened. Each binding energy is calculated as a difference from the same line in a gas, and put on an absolute scale by the measured O 1s at 539.9 eV in H₂O (as given in Huang, J. Chem. Theory Comput., 20, 7990, 2024) and Mo 3d₅/₂ at 233.9 eV in Mo(C₅H₅)₂H₂ (as given in Wiebelhaus, Inorg. Chem.). A shift uses no measured value. Bader charges are our DFT code's, in r²SCAN, without the hole. Atoms keep their numbers in the clean stack. A depth counts from the plane that divides two layers, which an interface's own atoms can lie on either side of. Added atoms follow the last. A change is an atom's binding energy with the defect, less its own in the clean stack. Places in Å count from the defect's centre, with z across the layers.", "mean_lines_of_the_clean_stack": [{"line": "Mo 3d", "layer": "electrode", "inner_atoms": 15, "of_which_a_hole_counts_in_the_mean": 1, "shift_eV": "the zero", "Mo 3d₅/₂ binding energy from the Fermi level, eV": {"r²SCAN": 228.13, "LAK": 228.19, "PBEsol": 228.18}, "standard_deviation_of_their_initial_state_shifts_in_PBEsol_eV": 0.03}, {"line": "O 1s", "layer": "monoclinic HfO₂(010)", "inner_atoms": 32, "of_which_a_hole_counts_in_the_mean": 3, "shift_eV": "the zero", "O 1s binding energy from the Fermi level, eV": {"r²SCAN": 531.07, "LAK": 531.02, "PBEsol": 531.17}, "standard_deviation_of_their_initial_state_shifts_in_PBEsol_eV": 0.3, "part of the line that is screening by the other layers, in the continuum model, eV": -0.29}], "the_same_atoms_in_the_clean_stack": [{"atom": "O79", "place": "1.9 Å into the monoclinic HfO₂(010) from the electrode's outer plane at interface 1", "bonds_angstrom": {"Mo64": 2.017, "Hf91": 2.041, "Hf84": 2.05}, "bond_angles_degrees": [106, 116, 134], "bader_charge": -1.29, "O 1s shift, eV": {"r²SCAN": -0.61, "LAK": -0.67, "PBEsol": -0.51}, "parts_of_PBEsol's_shift_eV": {"initial_state": -0.05, "final_state": -0.46}, "O 1s binding energy from the Fermi level, eV": {"r²SCAN": 530.47, "LAK": 530.35, "PBEsol": 530.66}, "its_gain_of_electrons_with_the_hole_in_r²SCAN": -0.02}, {"atom": "Mo64", "place": "in the electrode's outer plane at interface 1", "bonds_angstrom": {"O79": 2.017, "Mo61": 2.621, "Mo71": 2.631, "Mo52": 2.674, "Mo48": 2.685, "Mo65": 2.75, "Mo68": 2.854, "Mo49": 3.083, "Mo58": 3.085, "Mo67": 3.095, "Mo69": 3.255}, "bader_charge": 0.31, "Mo 3d shift, eV": {"r²SCAN": -0.11, "LAK": -0.13, "PBEsol": -0.1}, "parts_of_PBEsol's_shift_eV": {"initial_state": 0.02, "final_state": -0.12}, "Mo 3d₅/₂ binding energy from the Fermi level, eV": {"r²SCAN": 228.02, "LAK": 228.06, "PBEsol": 228.08}}], "with_the_defect": [{"place": "3.0 Å into the monoclinic HfO₂(010) from the electrode's outer plane at interface 1", "new_bonds_angstrom": {"Mo64–Y256": 3.56, "Mo71–O79": 2.09, "O83–Y256": 2.25, "O95–Y256": 2.25, "O97–Y256": 2.33, "O101–Y256": 2.33, "O107–Y256": 2.23, "O247–Y256": 2.16}, "atoms_with_a_hole": [{"atom": "Y256", "which": "added", "place": "3.0 Å into the monoclinic HfO₂(010) from the electrode's outer plane at interface 1", "bonds_angstrom": {"O247": 2.156, "O107": 2.225, "O83": 2.25, "O95": 2.253, "O97": 2.327, "O101": 2.328, "Mo64": 3.556}, "bader_charge": 2.19, "Y 3d binding energy from the Fermi level, less that of gaseous YF₃ from the vacuum, eV": {"r²SCAN": -8.79, "LAK": -8.71, "PBEsol": -8.78}, "its_gain_of_electrons_with_the_hole_in_r²SCAN": 0.29}, {"atom": "O79", "which": "3.4 Å from the defect's centre", "place": "1.3 Å outside the electrode's outer plane at interface 1", "bonds_angstrom": {"Hf84": 1.973, "Mo64": 2.027, "Mo71": 2.092}, "bond_angles_degrees": [88, 130, 137], "bader_charge": -1.28, "O 1s shift, eV": {"r²SCAN": -0.21, "LAK": -0.28, "PBEsol": -0.11}, "parts_of_PBEsol's_shift_eV": {"initial_state": 0.59, "final_state": -0.7}, "O 1s binding energy from the Fermi level, eV": {"r²SCAN": 530.86, "LAK": 530.74, "PBEsol": 531.06}, "change_eV": {"r²SCAN": 0.39, "LAK": 0.39, "PBEsol": 0.4}, "parts_of_PBEsol's_change_eV": {"initial_state": 0.63, "final_state": -0.23}}, {"atom": "Mo64", "which": "bonded to the added Y", "place": "in the electrode's outer plane at interface 1", "bonds_angstrom": {"O79": 2.027, "Mo61": 2.509, "Mo65": 2.514, "Mo52": 2.604, "Mo48": 2.608, "Mo49": 2.976, "Mo58": 3.16, "Mo67": 3.177, "Mo69": 3.226, "Y256": 3.556}, "bader_charge": 0.23, "Mo 3d shift, eV": {"r²SCAN": -0.24, "LAK": -0.25, "PBEsol": -0.23}, "parts_of_PBEsol's_shift_eV": {"initial_state": -0.18, "final_state": -0.05}, "Mo 3d₅/₂ binding energy from the Fermi level, eV": {"r²SCAN": 227.89, "LAK": 227.94, "PBEsol": 227.96}, "change_eV": {"r²SCAN": -0.13, "LAK": -0.12, "PBEsol": -0.13}, "parts_of_PBEsol's_change_eV": {"initial_state": -0.2, "final_state": 0.07}}], "near_atoms_angstrom": {"Y256": [0.0, 0.0, 0.0], "O247": [1.64, -0.73, -1.19], "O107": [-1.01, 1.17, 1.6], "O83": [0.32, 1.77, -1.36], "O95": [1.71, 1.18, 0.88], "O97": [-1.47, -1.37, 1.17], "O101": [1.29, -1.4, 1.34], "Hf87": [1.8, 2.81, -0.31], "Hf85": [2.58, -2.25, -0.24], "Mo65": [-1.0, 1.39, -2.97], "O79": [-1.74, -2.4, -1.75], "Mo61": [1.33, -0.64, -3.11], "Hf111": [2.64, 0.06, 2.27], "O248": [0.8, -3.27, -0.9], "Hf110": [-2.61, 0.07, 2.32], "Hf113": [-0.02, -2.2, 2.75], "Mo64": [-1.13, -1.11, -3.18]}, "PBEsol's initial-state changes of the near atoms' lines, with no hole, eV": {"O247 1s": 0.01, "O107 1s": -0.29, "O83 1s": 0.05, "O95 1s": -0.19, "O97 1s": 0.07, "O101 1s": -0.34, "Hf87 4f": -0.03, "Hf85 4f": -0.11, "Mo65 3d": -0.06, "O79 1s": 0.63, "Mo61 3d": 0.07, "Hf111 4f": -0.1, "O248 1s": -0.12, "Hf110 4f": -0.02, "Hf113 4f": 0.04, "Mo64 3d": -0.2}}], "agreement_of_the_functionals_on_the_changes": {"margin": 0.1, "all methods": {"on_each_atom's_sign": {"agree": 2, "disagree": 0}, "on_each_pair's_order": {"agree": 1, "disagree": 0}}, "LAK against r²SCAN": {"on_each_atom's_sign": {"agree": 2, "disagree": 0}, "on_each_pair's_order": {"agree": 1, "disagree": 0}, "mean_difference": 0.005, "mean_absolute_difference_as_percent_of_the_mean_size": 1.9, "mean_absolute_difference_in_changes_between_atoms_as_percent_of_their_mean_size": 1.9}, "PBEsol against r²SCAN": {"on_each_atom's_sign": {"agree": 2, "disagree": 0}, "on_each_pair's_order": {"agree": 1, "disagree": 0}, "mean_difference": 0.005, "mean_absolute_difference_as_percent_of_the_mean_size": 1.9, "mean_absolute_difference_in_changes_between_atoms_as_percent_of_their_mean_size": 1.9}}, "median minutes for one hole on 32 CPUs, with each functional starting from the last one's orbitals": {"PBEsol": 13.5, "r²SCAN": 9.7, "LAK": 10.9}, "run_times": ["single points of the ground state in VASP, in PBEsol, then r²SCAN, then LAK, 2 runs (255 atoms): 2,354 to 2,588 s each on 32 vCPUs (AMD EPYC).", "single points with a core hole in VASP, in PBEsol, then r²SCAN, then LAK, 9 runs (255 atoms): 1,213 to 4,848 s each on 32 vCPUs (AMD EPYC, Intel Xeon)."]}